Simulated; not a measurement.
{"defect": "interstitial O", "place": "0.1 Å into the amorphous Al₂O₃ from interface 1, amorphous InGaZn₄O₇ under amorphous Al₂O₃", "stack": "amorphous Al₂O₃ on amorphous InGaZn₄O₇", "series": ["interstitial O in a stack of amorphous Al₂O₃ on amorphous InGaZn₄O₇, by its depth at interface 1, amorphous InGaZn₄O₇ under amorphous Al₂O₃", "an interstitial at one place by the interface (at atom O255) in a stack of amorphous Al₂O₃ on amorphous InGaZn₄O₇, by its element"], "model": "The clean cell has 273 atoms and is 11.0 × 11.0 Å in the plane. It repeats 14 Å of amorphous InGaZn₄O₇ and 11 Å of amorphous Al₂O₃, with no vacuum. The periodic stack has 14 Å of amorphous InGaZn₄O₇ and 11 Å of amorphous Al₂O₃, with two abrupt interfaces and no hydrogen. Both glasses were melted and quenched together, with walls to keep their cations from mixing, on the learned potential NEP89, and then annealed on the learned potential PET-MAD, while a restraint kept the layers from polarising along the normal. This one was chosen from 10 that r²SCAN relaxed, by their energies, gaps, built-in fields and odd coordinations. r²SCAN aged it by keeping whichever of 490 local disturbances lowered it, and relaxed its atoms and its period at a fixed area. The disorder of so small a cell leaves a built-in field of about 0.6 V/nm in the amorphous Al₂O₃, in r²SCAN. It is one model of many possible local structures.", "method": "Plane-wave PAW DFT in our DFT code, with waves that fade out about a cutoff of 510 eV and end at 561, the one k-point (¼, ¼, ¼) and 0.01 eV of Gaussian smearing. The meta-GGA r²SCAN and the screened hybrid HSE06 each relaxed all the atoms, at a fixed lattice. The learned potential PET-MAD, which knows no charge, relaxed 80 starts near this site and proposed 32 forms. Rough neutral single points, and then the relaxed states' orbitals, suggested which charges could be stable with the Fermi level between about -0.1 and 4.0 eV on HSE06's scale below. No charge past ±4 was tried, nor past ±2 in a cell that differs from the clean one only by an O atom or an added H. r²SCAN relaxed the likeliest forms, and some that were built by rule, with the charge +2, +1, 0, −1 or −2. In each charge that it held, it also relaxed any new form among the lowest two that another learned potential found from those forms and 32 or more distortions. That search had two rounds, whose starts and forms are counted together, repeats included. The second had more and other distortions, and handed up to twice as many forms to r²SCAN. HSE06 relaxed the lowest of them and further starts, with the charge +2, +1, 0, −1 or −2. Each charge's lowest state was then solved again, in every functional, with a free spin and a search for lower electronic states. A charge counts only if it stays at the defect. Its periodic images are removed by this study's own solution of Komsa and Pasquarello's model, with a Gaussian charge and a fitted dipole between layers of calculated permittivity, lined up at the far atoms. As a check, HSE06 relaxed each state again in a cell of twice the area, without that search. A layer's band edges are calculated apart, in the same functional on a k-mesh, and lined up by the potential at its inner atoms. They are the bulk material's, and lack a thin layer's confinement, though a monolayer's are those of the lone sheet. A crystal's have r²SCAN's shift from spin–orbit coupling, which nothing else has, and a glass's lie in the tails of its bands. No energy has vibrations or temperature.", "known_errors": "Against 10 measured levels of dangling bonds at Si and SiC under SiO₂, HSE06 was 0.58 eV off on average (28% of the gap). That failed our check, as it did no better between like cases than predicting no change. On Si its +1/0 levels were on average 0.31 eV too low (28%), and its 0/−1 levels 0.13 eV too high (12%). On SiC those of a C adatom over a second-layer C, which may not be the measured centre, were 2.01 eV too high (62%). Against 46 measured levels of main-group defects in bulk crystals, placed in the middle of such stacks' channels, HSE06 gave a value for 43, and was 0.13 eV off on average (7% of the gap). That missed our marks, but beat predicting no change between like cases. Against 24 measured levels of transition metals placed likewise, HSE06 was 0.18 eV off on average (13% of the gap). That passed our check. Against 9 measured levels in insulators, which are less surely assigned, HSE06 gave a value for 7, and was 0.54 eV off on average (8% of the insulator's calculated gap), mostly too low. That missed our marks, but beat predicting no change between like cases. Against 36 measured valence offsets at insulators, HSE06 was 0.73 eV off on average (36% of their size), mostly too low. That missed our marks, but beat predicting no change between like cases. HSE06's isotropic hyperfine couplings were a median of 22% from 9 measured ones. That missed our marks, but beat predicting no change between like cases. A 4×4 k-mesh moved r²SCAN's formation energies of seven defects by up to 0.03 eV (about 1%) in a stack on Si that is 12 Å wide, and a Si vacancy's by 0.18 eV (about 5%) in one of 11 Å. The search for forms had one round unless the method says two, and it can miss a lower one, above all in a glass. After one round, a harder search put some charge over 0.1 eV lower in r²SCAN in 18 of 70 random defects, by 0.55 eV on average (19% of those formation energies) and up to 1.3. After two, a third round did so in 8 of 50 others, by 0.47 eV on average (23% of those formation energies) and up to 1.0. A state with fewer than two unpaired electrons had our DFT code's light search for lower electronic states, and its standard one lowered none of 180 such states. In 139 defects, VASP's r²SCAN levels on the same structures differed by 0.02 eV on average (0.8% of the first layer's HSE06 gap).", "notes": ["In charge 0 and −2 the atoms ended in different forms in HSE06 and r²SCAN, so part of their difference is one of structure.", "In HSE06's charge −2 the stack has rebonded well beyond the defect, and an atom over 5 Å away has moved by over 1 Å. Its energy and levels include that rearrangement.", "In HSE06's charge −1 and −2 the added atom has pushed one of the stack's own over 2 Å away. The place given is the added atom's, and the trap may lie several Å from it.", "A cell of twice the area moves HSE06's energy of charge +2 by +0.40 eV, so the values aren't converged to better than that.", "In HSE06's charge 0, −1 and −2 the atoms that have moved or rebonded reach nearly or right across the cell, so that form may need its own periodic images. ", "The defect may have further levels in its own layer's wider gap, since a charge whose orbital lies in the bands of amorphous InGaZn₄O₇ can't be kept on it here.", "A level within about 1 eV of an edge of amorphous Al₂O₃ may be that of a carrier which the glass traps by itself, beside the defect.", "In charge +2 it lies 1.2 Å into the amorphous Al₂O₃ from interface 1, amorphous InGaZn₄O₇ under amorphous Al₂O₃.", "In charge +1 it lies 1.5 Å into the amorphous InGaZn₄O₇ from interface 1, amorphous InGaZn₄O₇ under amorphous Al₂O₃.", "In HSE06 the valence band of amorphous Al₂O₃ reaches into the gap of amorphous InGaZn₄O₇, to 0.14 eV, so a level or a Fermi level under that lies in that band."], "conventions": "Edges, levels and orbitals count from each functional's own valence edge of amorphous InGaZn₄O₇, where that layer comes nearest to the defect. A formation energy has the Fermi level there, and exchanges atoms with O₂ molecules. Atoms keep their numbers in the clean stack. The near atoms' places count from the defect's centre, with z across the layers. Each is at its periodic image nearest that, so a bond may cross the cell's edge. An IAO charge is an atom's charge in our DFT code's intrinsic atomic orbitals. A distortion includes any shift of whole layers against each other, which so small a cell can exaggerate.", "band_edges_eV": {"HSE06": {"amorphous InGaZn₄O₇": {"valence": 0.0, "conduction": 2.47}, "amorphous Al₂O₃": {"valence": 0.14, "conduction": 5.58}}, "HISS": {"amorphous InGaZn₄O₇": {"valence": 0.0, "conduction": 3.4}, "amorphous Al₂O₃": {"valence": 0.05, "conduction": 6.56}}, "TASK": {"amorphous InGaZn₄O₇": {"valence": 0.0, "conduction": 2.25}, "amorphous Al₂O₃": {"valence": 0.01, "conduction": 6.12}}, "r²SCAN": {"amorphous InGaZn₄O₇": {"valence": 0.0, "conduction": 1.32}, "amorphous Al₂O₃": {"valence": 0.09, "conduction": 4.46}}}, "lowest held charges as the Fermi level rises through the gap of amorphous InGaZn₄O₇": {"HSE06": ["+2", "0", "−2"], "HISS": ["+2", "0", "−2"], "TASK": ["+2", "−1", "−2"], "r²SCAN": ["+2", "−1", "−2"]}, "charge_transition_levels": [{"charges": "+2/+1", "eV": {"HSE06": 1.54, "HISS": 1.99, "TASK": 0.32, "r²SCAN": 0.47}, "against amorphous InGaZn₄O₇": {"in the gap": ["HSE06", "HISS", "TASK", "r²SCAN"]}, "in_HSE06": {"both_charges_can_be_the_lowest": false, "mass_weighted_distortion_angstrom_root_u": 19.4, "note": "The two charges differ in their bonds, so the distortion and any relaxation energy include that rebonding, which may have a barrier.", "from the edges of amorphous InGaZn₄O₇, eV": {"over_valence": 1.54, "under_conduction": 0.94}, "from the edges of amorphous Al₂O₃, eV": {"over_valence": 1.4, "under_conduction": 4.04}, "eV in a cell of twice the area": 1.25}}, {"charges": "+2/0", "eV": {"HSE06": 1.08, "HISS": 1.49, "TASK": 0.1, "r²SCAN": 0.19}, "against amorphous InGaZn₄O₇": {"in the gap": ["HSE06", "HISS", "TASK", "r²SCAN"]}, "in_HSE06": {"both_charges_can_be_the_lowest": true, "mass_weighted_distortion_angstrom_root_u": 25.0, "note": "The two charges differ in their bonds, so the distortion and any relaxation energy include that rebonding, which may have a barrier.", "from the edges of amorphous InGaZn₄O₇, eV": {"over_valence": 1.08, "under_conduction": 1.39}, "from the edges of amorphous Al₂O₃, eV": {"over_valence": 0.94, "under_conduction": 4.49}}}, {"charges": "+2/−1", "eV": {"HSE06": 1.21, "HISS": 1.7, "TASK": 0.02, "r²SCAN": 0.14}, "against amorphous InGaZn₄O₇": {"in the gap": ["HSE06", "HISS", "TASK", "r²SCAN"]}}, {"charges": "+1/0", "eV": {"HSE06": 0.63, "HISS": 0.98, "TASK": -0.11, "r²SCAN": -0.09}, "against amorphous InGaZn₄O₇": {"in the gap": ["HSE06", "HISS"], "under the valence edge": ["TASK", "r²SCAN"]}, "in_HSE06": {"both_charges_can_be_the_lowest": false, "mass_weighted_distortion_angstrom_root_u": 21.0, "note": "The two charges differ in their bonds, so the distortion and any relaxation energy include that rebonding, which may have a barrier.", "from the edges of amorphous InGaZn₄O₇, eV": {"over_valence": 0.63, "under_conduction": 1.84}, "from the edges of amorphous Al₂O₃, eV": {"over_valence": 0.49, "under_conduction": 4.95}, "at the fixed atoms of charge +1": {"vertical_level_eV": 2.26, "relaxation_energy_eV": 1.62}}}, {"charges": "0/−1", "eV": {"HSE06": 1.46, "HISS": 2.13, "TASK": -0.15, "r²SCAN": 0.03}, "against amorphous InGaZn₄O₇": {"in the gap": ["HSE06", "HISS", "r²SCAN"], "under the valence edge": ["TASK"]}, "in_HSE06": {"both_charges_can_be_the_lowest": false, "mass_weighted_distortion_angstrom_root_u": 8.6, "note": "The two charges differ in their bonds, so the distortion and any relaxation energy include that rebonding, which may have a barrier.", "from the edges of amorphous InGaZn₄O₇, eV": {"over_valence": 1.46, "under_conduction": 1.01}, "from the edges of amorphous Al₂O₃, eV": {"over_valence": 1.32, "under_conduction": 4.12}}}, {"charges": "0/−2", "eV": {"HSE06": 1.32, "HISS": 1.79, "TASK": 0.2, "r²SCAN": 0.36}, "against amorphous InGaZn₄O₇": {"in the gap": ["HSE06", "HISS", "TASK", "r²SCAN"]}, "in_HSE06": {"both_charges_can_be_the_lowest": true, "mass_weighted_distortion_angstrom_root_u": 12.7, "note": "The two charges differ in their bonds, so the distortion and any relaxation energy include that rebonding, which may have a barrier.", "from the edges of amorphous InGaZn₄O₇, eV": {"over_valence": 1.32, "under_conduction": 1.15}, "from the edges of amorphous Al₂O₃, eV": {"over_valence": 1.18, "under_conduction": 4.26}}}, {"charges": "−1/−2", "eV": {"HSE06": 1.18, "HISS": 1.46, "TASK": 0.54, "r²SCAN": 0.69}, "against amorphous InGaZn₄O₇": {"in the gap": ["HSE06", "HISS", "TASK", "r²SCAN"]}, "in_HSE06": {"both_charges_can_be_the_lowest": false, "mass_weighted_distortion_angstrom_root_u": 7.4, "note": "The two charges differ in their bonds, so the distortion and any relaxation energy include that rebonding, which may have a barrier.", "from the edges of amorphous InGaZn₄O₇, eV": {"over_valence": 1.18, "under_conduction": 1.29}, "from the edges of amorphous Al₂O₃, eV": {"over_valence": 1.04, "under_conduction": 4.4}, "at the fixed atoms of charge −1": {"vertical_level_eV": 2.62, "relaxation_energy_eV": 1.44}, "at the fixed atoms of charge −2": {"vertical_level_eV": 0.29, "relaxation_energy_eV": 0.89}}}], "U = E(q+1) + E(q−1) − 2E(q), in eV, by q": {"+1": {"HSE06": -0.91, "HISS": -1.01, "TASK": -0.43, "r²SCAN": -0.56}, "0": {"HSE06": 0.83, "HISS": 1.15, "TASK": -0.03, "r²SCAN": 0.13}, "−1": {"HSE06": -0.28, "HISS": -0.67, "TASK": 0.68, "r²SCAN": 0.65}}, "charge_states": [{"charge": "+2", "formation_energy_eV": {"HSE06": -0.86, "HISS": -1.86, "r²SCAN": 0.89}, "in_HSE06": {"net_spin_moment_mu_B": 0, "atoms": [{"atom": "O274", "bonds_angstrom": {"O228": 1.414, "O70": 1.42}, "bond_angles_degrees": [96.8], "iao_charge": -0.02}, {"atom": "Ga3", "bonds_angstrom": {"O102": 1.823, "O259": 1.827, "O88": 1.889, "O140": 1.901}, "bond_angles_degrees": [87.1, 94.1, 104.7, 114.1, 116.4, 133.9], "iao_charge": 0.97, "iao_charge_in_the_clean_stack": 0.97}, {"atom": "O77", "bonds_angstrom": {"Ga9": 1.854, "Ga4": 1.859, "Zn38": 2.161}, "bond_angles_degrees": [100.2, 109.0, 126.4], "iao_charge": -0.87, "iao_charge_in_the_clean_stack": -0.79}, {"atom": "Ga9", "bonds_angstrom": {"O247": 1.778, "O258": 1.828, "O77": 1.854, "O237": 1.915}, "bond_angles_degrees": [95.3, 100.5, 109.0, 111.7, 120.2, 120.3], "iao_charge": 1.06, "iao_charge_in_the_clean_stack": 1.06}, {"atom": "O104", "bonds_angstrom": {"Al186": 1.715, "Zn38": 1.851, "Zn24": 2.094}, "bond_angles_degrees": [94.7, 116.8, 143.5], "iao_charge": -1.12, "iao_charge_in_the_clean_stack": -1.06}, {"atom": "Zn38", "bonds_angstrom": {"O104": 1.851, "O118": 1.928, "O102": 1.969, "O77": 2.161}, "bond_angles_degrees": [83.1, 86.3, 96.2, 105.6, 117.8, 145.3], "iao_charge": 1.52, "iao_charge_in_the_clean_stack": 1.51}, {"atom": "O269", "bonds_angstrom": {"Al192": 1.759, "Al146": 1.803, "Zn48": 1.945}, "bond_angles_degrees": [102.8, 110.7, 120.1], "iao_charge": -1.05, "iao_charge_in_the_clean_stack": -1.08}, {"atom": "Zn63", "bonds_angstrom": {"O96": 1.886, "O258": 1.935, "O202": 1.938, "O128": 2.071}, "bond_angles_degrees": [87.3, 91.0, 99.1, 113.7, 121.8, 140.5], "iao_charge": 1.51, "iao_charge_in_the_clean_stack": 1.51}], "new_bonds_angstrom": {"Ga4–O114": 2.22, "Zn38–O77": 2.16, "O70–O274": 1.42, "O142–Al166": 1.91, "O228–O274": 1.41}, "broken_bonds_angstrom": {"Ga3–O77": 2.5, "Ga9–O104": 2.79, "Zn38–O269": 3.28, "Zn63–O142": 3.28, "O70–Al194": 2.59}, "largest_move_of_a_host_atom_angstrom": {"within 5 Å": 0.94, "beyond": 0.41}, "included_correction_for_periodic_images_eV": 0.22, "near_atoms_angstrom": {"O255": [-0.38, -0.01, 0.06], "Zn34": [1.04, -1.27, -0.38], "Al144": [-0.24, -0.16, 1.93], "Al146": [-1.13, 1.58, -0.29], "Zn24": [-1.76, -1.85, -0.06], "O228": [1.38, 1.21, 1.85], "O101": [-1.14, 1.51, 1.9], "O222": [1.4, -1.22, 1.94], "O203": [-0.09, -2.81, -0.03], "O78": [-1.48, 1.19, -2.16], "O273": [-1.64, -1.29, 2.06], "O143": [0.56, -1.36, -2.65], "O245": [-0.11, 3.04, -0.37], "O215": [2.99, -0.71, 0.04], "Zn53": [0.29, 0.57, -3.08], "O274": [2.03, 2.17, 1.04], "O123": [1.75, 1.58, -2.29], "O104": [-3.4, -0.58, 0.23], "O269": [-2.75, 2.27, 0.12], "O237": [-2.54, -2.03, -2.1], "Al186": [-3.32, -0.64, 1.94], "Al192": [-2.77, 2.2, 1.88], "O70": [3.36, 1.88, 1.46], "O247": [-3.15, -3.29, 0.24], "O259": [3.45, -0.77, -2.9], "Ga4": [3.88, -2.48, -0.1], "Zn38": [-5.0, -0.02, -0.52], "O118": [4.77, 1.45, -0.71], "Ga9": [-4.04, -2.87, -1.24], "Zn48": [-3.23, 4.05, -0.5], "O102": [-4.63, 0.2, -2.44], "O96": [-2.17, 4.26, -2.17], "O77": [5.34, -1.98, -1.14], "Ga3": [5.22, -0.87, -3.37], "O202": [-1.98, -4.56, -4.08], "O258": [-4.54, -4.4, -2.1], "Zn63": [-3.31, 5.46, -3.06], "O140": [5.39, -2.56, -4.23], "O88": [-5.38, -0.08, -5.04], "O128": [-4.64, -5.47, -4.65]}}, "change of HSE06's formation energy in a cell of twice the area, eV": 0.4, "higher_forms_without_the_electronic_search": {"r²SCAN": [{"eV_higher": 0.5, "net_spin_moment_mu_B": 0, "new_bonds_angstrom": {"Zn38–O77": 2.23, "Zn62–O258": 2.17, "O70–O274": 1.45, "O142–Al166": 1.86, "O239–O274": 1.48}, "broken_bonds_angstrom": {"Ga3–O77": 2.38, "Ga9–O104": 2.75, "Zn38–O269": 2.97, "Zn61–O239": 2.56, "Zn62–O239": 2.63, "O70–Al194": 2.62}}, {"eV_higher": 0.63, "net_spin_moment_mu_B": 0, "new_bonds_angstrom": {"Ga4–O114": 2.17, "Zn34–O143": 2.23, "Zn38–O77": 2.16, "O70–O87": 1.49, "O70–Al164": 1.94, "O142–Al166": 1.84, "Al168–O274": 1.83, "O228–O274": 1.51}, "broken_bonds_angstrom": {"Ga3–O77": 2.44, "Ga9–O104": 2.92, "Zn38–O269": 3.41, "O70–Al168": 3.21, "O70–Al194": 2.83}}, {"eV_higher": 0.79, "net_spin_moment_mu_B": 0, "new_bonds_angstrom": {"Zn34–O143": 2.25, "Zn38–O77": 2.12, "O101–Al186": 1.98, "O104–Al146": 1.97, "O228–O274": 1.45, "O245–O274": 1.46}, "broken_bonds_angstrom": {"Ga3–O77": 2.52, "Ga9–O104": 2.94, "Zn34–O222": 2.45, "Zn38–O269": 2.97, "Zn61–O245": 2.76, "O101–Al149": 2.78, "Al168–O228": 2.38}}, {"eV_higher": 1.03, "net_spin_moment_mu_B": 0, "new_bonds_angstrom": {"Al146–O274": 2.21, "O228–O274": 1.41}}]}}, {"charge": "+1", "formation_energy_eV": {"HSE06": 0.67, "HISS": 0.13, "r²SCAN": 1.36}, "in_HSE06": {"net_spin_moment_mu_B": 1, "atoms": [{"atom": "O274", "bonds_angstrom": {"O123": 1.306, "Zn52": 2.098, "Zn61": 2.176}, "bond_angles_degrees": [103.4, 109.6, 117.5], "iao_charge": -0.4}, {"atom": "O123", "bonds_angstrom": {"O274": 1.306, "Zn53": 1.986, "Zn28": 2.092}, "bond_angles_degrees": [110.9, 115.4, 129.5], "iao_charge": -0.38, "iao_charge_in_the_clean_stack": -1.4}, {"atom": "Zn52", "bonds_angstrom": {"O118": 1.892, "O215": 1.925, "O259": 1.961, "O274": 2.098}, "bond_angles_degrees": [90.3, 97.3, 102.6, 107.8, 111.8, 139.1], "iao_charge": 1.52, "iao_charge_in_the_clean_stack": 1.5}, {"atom": "Zn61", "bonds_angstrom": {"O122": 1.938, "O239": 1.972, "O245": 2.003, "O274": 2.176}, "bond_angles_degrees": [82.7, 98.2, 101.6, 116.5, 118.1, 123.8], "iao_charge": 1.53, "iao_charge_in_the_clean_stack": 1.51}], "new_bonds_angstrom": {"Zn52–O274": 2.1, "Zn61–O274": 2.18, "O123–O274": 1.31}, "broken_bonds_angstrom": {"Zn52–O123": 2.82, "Zn61–O123": 2.79}, "largest_move_of_a_host_atom_angstrom": {"within 5 Å": 0.68, "beyond": 0.22}, "hirshfeld_spins": {"O123": 0.48, "O274": 0.4}, "hyperfine_couplings_MHz": [{"atom": "O123", "isotope": "O-17", "isotropic": -52.7, "principal_values": [-234.0, 36.3, 39.5]}, {"atom": "O274", "isotope": "O-17", "isotropic": -39.9, "principal_values": [-193.8, 35.2, 38.8]}, {"atom": "O245", "isotope": "O-17", "isotropic": -8.0, "principal_values": [-14.9, -4.6, -4.4]}, {"atom": "Zn61", "isotope": "Zn-67", "isotropic": -8.0, "principal_values": [-10.2, -9.6, -4.3]}], "localised_orbitals": [{"eV": 1.49, "spin": "down", "filling": 0.0, "share_on_the_near_atoms": 0.97, "largest_shares": {"O123": 0.46, "O274": 0.37}}], "included_correction_for_periodic_images_eV": 0.06, "near_atoms_angstrom": {"O255": [-0.45, -0.09, 0.01], "Zn34": [1.13, -1.29, -0.08], "Al146": [-1.11, 1.56, -0.16], "Al144": [-0.21, -0.1, 1.94], "O228": [1.17, 1.14, 1.78], "Zn24": [-1.65, -1.8, -0.1], "O101": [-1.31, 1.51, 1.77], "O222": [1.39, -1.3, 1.96], "O274": [1.79, 1.5, -1.63], "O203": [-0.05, -2.86, 0.03], "O273": [-1.68, -1.26, 2.04], "O78": [-1.55, 1.19, -2.22], "O245": [-0.12, 3.04, -0.37], "O215": [3.05, -0.56, 0.2], "O143": [0.44, -1.42, -2.8], "Zn53": [-0.09, 0.35, -3.26], "O123": [1.53, 1.45, -2.91], "Zn52": [3.63, 0.56, -1.25], "Zn61": [1.62, 3.62, -1.16], "O259": [3.38, -0.59, -2.82], "O239": [3.26, 3.92, -0.11], "O118": [4.91, 1.78, -0.57], "O122": [1.57, 4.3, -2.98], "Zn28": [2.37, 2.98, -4.06]}}, "change of HSE06's formation energy in a cell of twice the area, eV": 0.11, "higher_forms_without_the_electronic_search": {"HSE06": [{"eV_higher": 0.09, "net_spin_moment_mu_B": 1, "new_bonds_angstrom": {"O228–O274": 1.34}}], "r²SCAN": [{"eV_higher": 0.03, "net_spin_moment_mu_B": 1, "new_bonds_angstrom": {"O228–O274": 1.38}}, {"eV_higher": 0.2, "net_spin_moment_mu_B": 1, "new_bonds_angstrom": {"Zn38–O77": 2.14, "Zn61–O274": 2.01, "O87–Al192": 2.1, "O101–Al186": 2.01, "O104–Al146": 1.98, "O245–O274": 1.4}, "broken_bonds_angstrom": {"Ga3–O77": 2.49, "Ga9–O104": 2.93, "Zn38–O269": 2.83, "Zn61–O245": 2.84, "O101–Al149": 2.75}}, {"eV_higher": 0.31, "net_spin_moment_mu_B": 1, "new_bonds_angstrom": {"Zn53–O274": 1.98, "O123–O274": 1.35}, "broken_bonds_angstrom": {"Zn53–O123": 2.92}}]}}, {"charge": "0", "formation_energy_eV": {"HSE06": 1.3, "HISS": 1.11, "r²SCAN": 1.27}, "in_HSE06": {"net_spin_moment_mu_B": 0, "atoms": [{"atom": "O274", "bonds_angstrom": {"O255": 1.469, "Al144": 1.939, "Al146": 2.005, "Zn34": 2.243}, "bond_angles_degrees": [62.6, 90.0, 97.2, 105.1, 119.9, 171.5], "iao_charge": -0.53}, {"atom": "Ga4", "bonds_angstrom": {"O115": 1.844, "O77": 1.862, "O104": 1.884, "O215": 1.888}, "bond_angles_degrees": [90.1, 104.7, 108.1, 108.3, 119.8, 126.1], "iao_charge": 1.13, "iao_charge_in_the_clean_stack": 1.13}, {"atom": "O248", "bonds_angstrom": {"Al185": 1.792, "Ga5": 1.844, "Zn34": 1.974}, "bond_angles_degrees": [90.0, 103.4, 118.1], "iao_charge": -0.96, "iao_charge_in_the_clean_stack": -0.84}, {"atom": "Ga9", "bonds_angstrom": {"O258": 1.789, "O247": 1.811, "O77": 1.84, "O237": 1.85}, "bond_angles_degrees": [98.2, 98.7, 107.7, 114.8, 117.2, 120.7], "iao_charge": 1.08, "iao_charge_in_the_clean_stack": 1.06}, {"atom": "O104", "bonds_angstrom": {"Al186": 1.751, "Ga4": 1.884, "Zn38": 1.911}, "bond_angles_degrees": [103.9, 118.1, 126.6], "iao_charge": -0.98, "iao_charge_in_the_clean_stack": -1.06}, {"atom": "Zn24", "bonds_angstrom": {"O203": 1.849, "O247": 1.91, "O255": 1.937, "O273": 2.187}, "bond_angles_degrees": [79.7, 95.2, 97.9, 109.2, 118.4, 132.3], "iao_charge": 1.55, "iao_charge_in_the_clean_stack": 1.56}, {"atom": "Zn34", "bonds_angstrom": {"O248": 1.974, "O222": 1.982, "O203": 2.012, "O215": 2.116, "O274": 2.243}, "iao_charge": 1.54, "iao_charge_in_the_clean_stack": 1.54}, {"atom": "O255", "bonds_angstrom": {"O274": 1.469, "Al146": 1.861, "Zn24": 1.937}, "bond_angles_degrees": [73.0, 103.3, 158.8], "iao_charge": -0.59, "iao_charge_in_the_clean_stack": -1.07}], "new_bonds_angstrom": {"Ga4–O104": 1.88, "Zn34–O274": 2.24, "Al144–O274": 1.94, "Al146–O274": 2.0, "O255–O274": 1.47}, "broken_bonds_angstrom": {"Ga4–O248": 3.53, "Ga9–O104": 2.94, "Zn24–O104": 3.2, "Zn34–O255": 3.24, "Al144–O255": 2.72}, "largest_move_of_a_host_atom_angstrom": {"within 5 Å": 1.04, "beyond": 1.29}, "included_correction_for_periodic_images_eV": -0.01, "near_atoms_angstrom": {"O274": [0.0, 0.0, 0.0], "O255": [-1.36, -0.28, -0.48], "Al144": [-0.13, -0.06, 1.93], "Al146": [-1.23, 1.56, -0.28], "Zn34": [1.53, -1.64, 0.05], "O228": [1.23, 1.19, 1.84], "O101": [-1.32, 1.44, 1.66], "Zn24": [-1.62, -2.14, 0.0], "O222": [1.5, -1.25, 1.99], "O273": [-1.68, -1.21, 1.98], "O203": [0.02, -2.95, 0.25], "O245": [-0.24, 3.03, -0.39], "O78": [-1.52, 1.32, -2.35], "Zn53": [0.24, 0.55, -3.05], "O123": [1.7, 1.59, -2.29], "O215": [3.27, -0.43, 0.24], "O143": [0.41, -1.38, -2.98], "O248": [2.18, -2.98, -1.25], "O237": [-2.62, -1.98, -2.24], "Al186": [-3.42, -0.62, 2.0], "Ga5": [2.14, -2.07, -2.85], "Al185": [0.79, -4.04, -0.85], "O104": [-4.39, -0.62, 0.54], "O247": [-3.2, -3.21, 0.17], "Zn38": [-4.48, 1.0, -0.48], "Ga4": [4.9, -1.38, 0.33], "Ga9": [-4.03, -2.81, -1.39], "O115": [4.77, -2.62, 1.69], "O77": [5.35, -1.93, -1.38], "O258": [-4.55, -4.35, -2.14]}}, "higher_forms_without_the_electronic_search": {"HSE06": [{"eV_higher": 0.06, "net_spin_moment_mu_B": 0, "new_bonds_angstrom": {"Zn52–O274": 1.91, "Zn61–O274": 1.97, "O123–O274": 1.44}, "broken_bonds_angstrom": {"Zn52–O123": 2.67, "Zn61–O123": 2.77}}], "r²SCAN": [{"eV_higher": 0.17, "net_spin_moment_mu_B": 0, "new_bonds_angstrom": {"Ga4–O104": 1.81, "Zn24–O274": 2.09, "Zn34–O248": 2.0, "Zn34–O274": 2.08, "Zn38–O255": 2.06, "Al144–O274": 1.93, "Al146–O274": 1.89, "Al186–O255": 1.98}, "broken_bonds_angstrom": {"Ga4–O248": 3.21, "Ga9–O104": 3.27, "Zn34–O255": 4.26, "Al144–O255": 3.15}}, {"eV_higher": 0.29, "net_spin_moment_mu_B": 0, "new_bonds_angstrom": {"Zn24–O274": 1.94, "Al146–O274": 1.87, "O255–O274": 1.5}, "broken_bonds_angstrom": {"Zn24–O237": 2.49, "Zn24–O255": 2.75}}, {"eV_higher": 0.37, "net_spin_moment_mu_B": 0, "new_bonds_angstrom": {"Zn34–O274": 1.94, "Zn53–O274": 2.12, "O255–O274": 1.49}, "broken_bonds_angstrom": {"Zn34–O255": 2.46}}, {"eV_higher": 0.41, "net_spin_moment_mu_B": 0, "new_bonds_angstrom": {"Zn53–O274": 1.91, "O123–O274": 1.49}, "broken_bonds_angstrom": {"Zn53–O123": 2.81}}, {"eV_higher": 0.57, "net_spin_moment_mu_B": 0, "new_bonds_angstrom": {"Zn53–O274": 2.11, "Al146–O274": 1.81, "O255–O274": 1.44}, "broken_bonds_angstrom": {"O101–Al149": 2.75, "Al146–O255": 2.61}}, {"eV_higher": 0.86, "net_spin_moment_mu_B": 0, "new_bonds_angstrom": {"Zn61–O274": 1.99, "Al146–O274": 1.9, "O245–O274": 1.53}, "broken_bonds_angstrom": {"Zn61–O245": 2.54}}, {"eV_higher": 1.16, "net_spin_moment_mu_B": 2, "new_bonds_angstrom": {"Zn28–O274": 2.11, "Zn51–O123": 2.21, "Zn52–O274": 1.92, "Zn53–O274": 2.01, "Zn61–O274": 1.97, "Zn64–O123": 2.27}, "broken_bonds_angstrom": {"Zn52–O123": 2.93, "Zn61–O123": 4.11}}]}}, {"charge": "−1", "formation_energy_eV": {"HSE06": 2.77, "HISS": 3.24, "r²SCAN": 1.3}, "in_HSE06": {"net_spin_moment_mu_B": 1, "atoms": [{"atom": "O274", "bonds_angstrom": {"Al146": 1.881, "Al144": 1.925, "Zn34": 2.149, "Zn24": 2.163}, "bond_angles_degrees": [85.5, 88.3, 94.6, 97.2, 105.8, 166.8], "iao_charge": -0.91}, {"atom": "O255", "bonds_angstrom": {"Al146": 1.96, "Zn24": 1.991, "Al186": 2.005, "Zn38": 2.249}, "bond_angles_degrees": [86.4, 92.5, 99.0, 109.7, 126.0, 144.9], "iao_charge": -0.8, "iao_charge_in_the_clean_stack": -1.07}, {"atom": "Ga4", "bonds_angstrom": {"O104": 1.802, "O115": 1.85, "O77": 1.868, "O215": 1.871}, "bond_angles_degrees": [95.1, 100.9, 111.4, 112.8, 114.0, 120.3], "iao_charge": 1.14, "iao_charge_in_the_clean_stack": 1.13}, {"atom": "O248", "bonds_angstrom": {"Al185": 1.799, "Ga5": 1.838, "Zn34": 2.007}, "bond_angles_degrees": [89.6, 101.9, 116.2], "iao_charge": -0.95, "iao_charge_in_the_clean_stack": -0.84}, {"atom": "Ga9", "bonds_angstrom": {"O258": 1.787, "O247": 1.8, "O77": 1.851, "O237": 1.88}, "bond_angles_degrees": [95.8, 96.2, 109.8, 116.2, 119.6, 120.3], "iao_charge": 1.08, "iao_charge_in_the_clean_stack": 1.06}, {"atom": "O104", "bonds_angstrom": {"Al186": 1.787, "Ga4": 1.802, "Zn38": 1.893}, "bond_angles_degrees": [104.8, 117.2, 137.4], "iao_charge": -0.96, "iao_charge_in_the_clean_stack": -1.06}, {"atom": "Zn24", "bonds_angstrom": {"O203": 1.864, "O255": 1.991, "O247": 2.068, "O274": 2.163, "O237": 2.231, "O273": 2.252}, "iao_charge": 1.56, "iao_charge_in_the_clean_stack": 1.56}, {"atom": "Zn34", "bonds_angstrom": {"O222": 1.991, "O248": 2.007, "O203": 2.032, "O215": 2.119, "O274": 2.149}, "iao_charge": 1.54, "iao_charge_in_the_clean_stack": 1.54}], "new_bonds_angstrom": {"Ga4–O104": 1.8, "Zn24–O274": 2.16, "Zn34–O274": 2.15, "Zn38–O255": 2.25, "Al144–O274": 1.92, "Al146–O274": 1.88, "Al186–O255": 2.0}, "broken_bonds_angstrom": {"Ga4–O248": 3.3, "Ga9–O104": 3.14, "Zn24–O104": 3.62, "Zn34–O255": 4.18, "Al144–O255": 3.05}, "largest_move_of_a_host_atom_angstrom": {"within 5 Å": 2.06, "beyond": 1.11}, "hirshfeld_spins": {"O255": 0.47, "O274": 0.31, "O104": 0.07}, "hyperfine_couplings_MHz": [{"atom": "O255", "isotope": "O-17", "isotropic": -32.4, "principal_values": [-203.3, 53.0, 53.2]}, {"atom": "O274", "isotope": "O-17", "isotropic": -40.1, "principal_values": [-151.8, 15.4, 15.9]}, {"atom": "Zn24", "isotope": "Zn-67", "isotropic": -44.0, "principal_values": [-51.5, -44.1, -36.3]}, {"atom": "O104", "isotope": "O-17", "isotropic": -20.7, "principal_values": [-48.6, -7.0, -6.6]}], "localised_orbitals": [{"eV": 2.06, "spin": "down", "filling": 0.0, "share_on_the_near_atoms": 0.82, "largest_shares": {"O255": 0.42, "O274": 0.28, "O104": 0.07}}], "included_correction_for_periodic_images_eV": 0.08, "near_atoms_angstrom": {"O274": [-0.19, -0.09, 0.01], "Al146": [-1.27, 1.44, -0.17], "Al144": [-0.12, -0.11, 1.94], "Zn34": [1.39, -1.55, 0.0], "Zn24": [-1.53, -1.78, -0.13], "O228": [1.23, 1.16, 1.82], "O255": [-2.51, -0.06, 0.04], "O101": [-1.23, 1.52, 1.8], "O222": [1.49, -1.29, 1.97], "O273": [-1.63, -1.22, 2.05], "O78": [-1.5, 1.2, -2.2], "O203": [-0.1, -2.94, 0.13], "O245": [-0.28, 2.98, -0.36], "Zn53": [0.26, 0.52, -2.97], "O215": [3.17, -0.42, 0.18], "O123": [1.72, 1.59, -2.3], "O143": [0.43, -1.4, -2.98], "O237": [-2.48, -1.96, -2.14], "O248": [2.18, -2.94, -1.21], "Al186": [-3.39, -0.63, 1.75], "Ga5": [2.16, -2.08, -2.83], "Al185": [0.78, -4.02, -0.87], "O247": [-3.17, -2.96, 0.31], "Zn38": [-4.43, 1.02, -0.42], "O104": [-4.81, -0.48, 0.67], "Ga4": [4.73, -1.45, 0.26], "Ga9": [-3.96, -2.77, -1.3], "O115": [4.69, -2.64, 1.67], "O77": [5.36, -2.0, -1.41], "O258": [-4.39, -4.28, -2.15]}}, "higher_forms_without_the_electronic_search": {"r²SCAN": [{"eV_higher": 0.97, "net_spin_moment_mu_B": 1, "new_bonds_angstrom": {"In14–O249": 2.37, "Zn34–O274": 1.99, "Zn52–O274": 2.15, "Zn53–O274": 2.09, "Al146–O228": 1.85, "Al146–O274": 1.87}, "broken_bonds_angstrom": {"Zn53–O119": 2.43, "O78–Al146": 3.51, "O101–Al144": 2.35, "Al146–O269": 3.19, "Al149–O257": 2.65}}, {"eV_higher": 1.28, "net_spin_moment_mu_B": 1, "new_bonds_angstrom": {"Ga5–O274": 1.9, "Zn34–O274": 1.87, "Zn52–O274": 2.27, "Zn53–O274": 2.01}}, {"eV_higher": 1.35, "net_spin_moment_mu_B": 1, "new_bonds_angstrom": {"Zn52–O274": 1.88, "Zn53–O274": 2.01, "Zn61–O274": 1.93, "Zn64–O123": 2.09}, "broken_bonds_angstrom": {"Zn52–O123": 2.94, "Zn53–O119": 2.44, "Zn61–O123": 3.47, "Zn64–O90": 3.02}}, {"eV_higher": 1.39, "net_spin_moment_mu_B": 1, "new_bonds_angstrom": {"Zn28–O91": 2.15, "Zn52–O274": 1.88, "Zn53–O274": 1.96, "Zn61–O274": 1.93, "Zn64–O123": 2.06}, "broken_bonds_angstrom": {"Ga9–O104": 2.67, "Zn28–O219": 2.97, "Zn52–O123": 3.03, "Zn53–O119": 2.88, "Zn61–O123": 3.44, "Zn64–O90": 3.19, "Zn64–O103": 2.4}}, {"eV_higher": 1.46, "net_spin_moment_mu_B": 1, "new_bonds_angstrom": {"Ga4–O114": 2.25, "Zn52–O274": 1.98, "Zn61–O274": 2.15, "O70–Al164": 1.99, "Al166–O274": 2.11, "Al168–O274": 1.9}, "broken_bonds_angstrom": {"Ga9–O104": 2.49, "Al168–O222": 2.71}}, {"eV_higher": 1.53, "net_spin_moment_mu_B": 1, "new_bonds_angstrom": {"Zn52–O274": 1.95, "Zn53–O274": 2.14, "Zn61–O274": 2.07, "Zn64–O123": 2.1, "Al146–O274": 1.82}, "broken_bonds_angstrom": {"Zn52–O123": 2.93, "Zn61–O123": 3.72, "Zn64–O90": 2.64, "O101–Al146": 3.05, "Al146–O269": 3.03}}]}}, {"charge": "−2", "formation_energy_eV": {"HSE06": 3.95, "HISS": 4.7, "r²SCAN": 1.98}, "in_HSE06": {"net_spin_moment_mu_B": 0, "atoms": [{"atom": "O274", "bonds_angstrom": {"Al146": 1.93, "Al144": 2.015, "Zn34": 2.096, "Zn53": 2.128, "Zn24": 2.219}, "iao_charge": -1.13}, {"atom": "Ga4", "bonds_angstrom": {"O104": 1.774, "O115": 1.856, "O77": 1.868, "O215": 1.87}, "bond_angles_degrees": [99.5, 99.9, 106.8, 111.4, 114.6, 121.4], "iao_charge": 1.12, "iao_charge_in_the_clean_stack": 1.13}, {"atom": "O248", "bonds_angstrom": {"Al185": 1.801, "Ga5": 1.841, "Zn34": 2.015}, "bond_angles_degrees": [88.9, 101.5, 115.2], "iao_charge": -0.95, "iao_charge_in_the_clean_stack": -0.84}, {"atom": "Ga9", "bonds_angstrom": {"O258": 1.788, "O247": 1.794, "O77": 1.852, "O237": 1.877}, "bond_angles_degrees": [95.8, 97.4, 109.2, 117.5, 117.5, 120.6], "iao_charge": 1.07, "iao_charge_in_the_clean_stack": 1.06}, {"atom": "O104", "bonds_angstrom": {"Ga4": 1.774, "Al186": 1.798, "Zn38": 1.912}, "bond_angles_degrees": [96.6, 118.5, 136.9], "iao_charge": -0.99, "iao_charge_in_the_clean_stack": -1.06}, {"atom": "Zn24", "bonds_angstrom": {"O203": 1.893, "O255": 1.996, "O247": 2.123, "O273": 2.197, "O274": 2.219, "O237": 2.25}, "iao_charge": 1.54, "iao_charge_in_the_clean_stack": 1.56}, {"atom": "Zn34", "bonds_angstrom": {"O222": 1.991, "O248": 2.015, "O203": 2.034, "O274": 2.096, "O215": 2.115}, "iao_charge": 1.53, "iao_charge_in_the_clean_stack": 1.54}, {"atom": "O255", "bonds_angstrom": {"Al186": 1.893, "Al146": 1.918, "Zn24": 1.996, "Zn38": 2.046}, "bond_angles_degrees": [89.3, 92.8, 102.3, 104.3, 127.7, 144.4], "iao_charge": -1.08, "iao_charge_in_the_clean_stack": -1.07}], "new_bonds_angstrom": {"Ga4–O104": 1.77, "Zn24–O274": 2.22, "Zn34–O274": 2.1, "Zn38–O255": 2.05, "Zn53–O274": 2.13, "Al144–O274": 2.02, "Al146–O274": 1.93, "Al186–O255": 1.89}, "broken_bonds_angstrom": {"Ga4–O248": 3.26, "Ga9–O104": 3.29, "Zn24–O104": 3.75, "Zn34–O255": 4.29, "Zn53–O119": 3.23, "Zn60–O80": 2.62, "Al144–O255": 3.13}, "largest_move_of_a_host_atom_angstrom": {"within 5 Å": 2.17, "beyond": 1.51}, "included_correction_for_periodic_images_eV": 0.3, "near_atoms_angstrom": {"O274": [-0.05, -0.02, -0.11], "Al144": [-0.07, -0.09, 1.9], "Al146": [-1.33, 1.42, -0.13], "Zn34": [1.38, -1.54, 0.0], "Zn53": [0.3, 0.36, -2.18], "Zn24": [-1.54, -1.66, -0.14], "O228": [1.28, 1.19, 1.85], "O255": [-2.61, 0.01, 0.08], "O101": [-1.19, 1.52, 1.82], "O222": [1.5, -1.29, 1.98], "O273": [-1.57, -1.19, 2.01], "O203": [-0.13, -2.9, 0.09], "O78": [-1.54, 1.21, -2.15], "O245": [-0.3, 2.99, -0.35], "O215": [3.17, -0.43, 0.19], "O123": [1.77, 1.59, -2.19], "O143": [0.44, -1.39, -2.96], "O237": [-2.48, -1.95, -2.16], "Al186": [-3.42, -0.6, 1.68], "O248": [2.19, -2.94, -1.2], "Ga5": [2.16, -2.08, -2.83], "Al185": [0.77, -4.0, -0.87], "O247": [-3.2, -2.9, 0.33], "Zn38": [-4.37, 0.94, -0.42], "Ga4": [4.71, -1.48, 0.26], "Ga9": [-3.94, -2.76, -1.3], "O104": [-4.97, -0.42, 0.78], "O115": [4.66, -2.66, 1.69], "O77": [5.37, -2.01, -1.41], "O258": [-4.36, -4.27, -2.16]}}, "higher_forms_without_the_electronic_search": {"HSE06": [{"eV_higher": 0.1, "net_spin_moment_mu_B": 0, "new_bonds_angstrom": {"Ga10–O138": 1.9, "In14–O103": 2.03, "Zn23–O103": 2.07, "Zn28–O274": 2.03, "Zn46–O138": 1.9, "Zn51–O123": 1.94, "Zn52–O274": 1.93, "Zn53–O274": 1.93, "Zn54–O123": 1.99, "Zn60–O253": 2.12, "Zn61–O274": 2.0, "Zn62–O258": 2.14, "Zn64–O123": 1.97, "Zn65–O103": 2.06}, "broken_bonds_angstrom": {"Ga9–O104": 2.84, "In14–O138": 3.2, "Zn23–O138": 3.05, "Zn28–O103": 2.89, "Zn46–O98": 2.57, "Zn51–O103": 4.64, "Zn52–O123": 4.45, "Zn53–O123": 3.67, "Zn60–O80": 2.7, "Zn61–O123": 4.65, "Zn62–O239": 2.82, "Zn64–O90": 2.57, "Zn64–O103": 3.78}}], "r²SCAN": [{"eV_higher": 0.98, "net_spin_moment_mu_B": 0, "new_bonds_angstrom": {"Ga10–O138": 2.0, "In14–O103": 2.09, "Zn23–O103": 2.13, "Zn46–O138": 1.99, "Zn51–O123": 1.95, "Zn52–O274": 1.97, "Zn53–O274": 2.08, "Zn61–O274": 2.11, "Zn62–O258": 2.28, "Zn64–O123": 1.94, "Zn64–O259": 2.25, "Al146–O274": 1.83}, "broken_bonds_angstrom": {"Ga9–O104": 2.61, "In14–O138": 3.04, "Zn51–O103": 4.13, "Zn52–O123": 3.63, "Zn61–O123": 4.0, "Zn62–O239": 2.55, "Zn64–O90": 3.27, "Zn64–O103": 3.57, "O101–Al146": 3.21, "Al146–O269": 3.09}}, {"eV_higher": 1.63, "net_spin_moment_mu_B": 0, "new_bonds_angstrom": {"Zn52–O274": 1.97, "Zn53–O274": 2.14, "Zn61–O274": 2.02, "Zn64–O123": 1.96, "Al146–O274": 1.78}, "broken_bonds_angstrom": {"Zn61–O123": 3.31, "Zn64–O90": 2.98, "O101–Al146": 3.0, "Al146–O269": 2.88}}, {"eV_higher": 1.77, "net_spin_moment_mu_B": 0, "new_bonds_angstrom": {"Zn34–O274": 1.9, "Zn52–O274": 2.04, "Zn53–O274": 2.09, "Al146–O274": 1.77}, "broken_bonds_angstrom": {"Zn34–O255": 2.37, "O101–Al146": 3.1, "Al146–O269": 3.0}}]}}], "to_add_to_HSE06's_formation_energies_eV": {"with O from amorphous Al₂O₃ that is in equilibrium with the element Al": 5.0}, "agreement_of_the_functionals": {"formation_energies_of_one_sign": "4 of 5"}, "run_times": ["r²SCAN relaxation in our DFT code, 45 runs (273 to 274 atoms): 41 to 2,264 s each on 16 vCPUs (AMD EPYC, AMD EPYC 9755, Intel Xeon, Intel Xeon 6975P-C, Intel Xeon Platinum 8259CL, Intel Xeon Platinum 8488C).", "search of the defect's forms with the learned potential PET-MAD, 2 runs (274 atoms): 374 to 411 s each on 16 vCPUs (AMD EPYC, Intel Xeon).", "r²SCAN single point with a search for lower states in our DFT code, 7 runs (273 to 274 atoms): 156 to 443 s each on 16 vCPUs (AMD EPYC, Intel Xeon).", "r²SCAN rough single points on the proposed forms in our DFT code, 8 runs (274 atoms): 122 to 722 s each on 16 vCPUs (AMD EPYC, Intel Xeon, Intel Xeon 6975P-C).", "relaxations with a learned potential, and not DFT, 10 runs (274 atoms): 10 to 23 s each on one shared H100.", "HSE06 relaxation in our DFT code, 6 runs (273 to 274 atoms): 400 to 1,552 s each on 16 vCPUs (AMD EPYC, Intel Xeon).", "HSE06 single point with a search for lower states in our DFT code, 9 runs (273 to 274 atoms): 607 to 3,077 s each on 32 vCPUs (AMD EPYC, Intel Xeon).", "HSE06 relaxation in our DFT code, 5 runs (274 atoms): 640 to 1,349 s each on 32 vCPUs (AMD EPYC, Intel Xeon).", "HISS single point with a search for lower states in our DFT code, 6 runs (273 to 274 atoms): 625 to 1,428 s each on 32 vCPUs (AMD EPYC).", "TASK single point with a search for lower states in our DFT code, 6 runs (273 to 274 atoms): 135 to 746 s each on 16 vCPUs (AMD EPYC, Intel Xeon, Intel Xeon 6975P-C).", "HSE06 relaxation in our DFT code (546 atoms): 30 s on one H200.", "HSE06 relaxation in our DFT code, 5 runs (547 atoms): 56 to 384 s each on one H100."]}